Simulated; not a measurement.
{"property": "capture of carriers at a defect's level", "host": "α-Al₂O₃", "formula": "Al2O3", "space_group": "R-3c", "defect": "Ca on a site of Al next to F on a site of O", "symbol": "Ca_Al–F_O", "level": "(+2/+1)", "series": ["Capture at the levels of Ca_Al–F_O in α-Al₂O₃", "Capture at the (+2/+1) level of Ca_Al in α-Al₂O₃, alone and with a neighbouring defect", "Capture at the (+2/+1) level of F_O in α-Al₂O₃, alone and with a neighbouring defect"], "method": "Every value is calculated by DFT, and not measured, in our plane-wave PAW DFT code. Each is under its method's name: the screened hybrid HSE06; DD-r²SCAN, which is r²SCAN with a share of 1/ε∞ = 0.322 of unscreened exact exchange; the middle-range hybrid HISS; or plain r²SCAN, whose gap is too narrow. The cell has 190 sites, on r²SCAN's lattice, with one mean-value k-point and smooth cutoffs centred on 510 eV (HSE06 and HISS) and 570 eV (DD-r²SCAN and r²SCAN). Each charge's start came from a search of many sites, shapes and spins in r²SCAN and HSE06, on an earlier build. HSE06 relaxed those starts. To find two states that a downhill path joins, one charge's structure is then given the other charge and relaxed. Each method relaxed both states at those spins, and followed each along the line through the minima, with closed shells kept unpolarised. Lower electronic states were searched for at both minima's structures, and not at the other points. The points take a looser SCF tolerance than the default, which moved a test's energy by under 0.2 meV. Where the carrier leaves its orbital on the defect, the difference of the two curves is extended as a straight line. Levels have Kumagai and Oba's correction (Phys. Rev. B 89, 195205), and count from that method's own band edges. The ions beyond the cell are added, as a second vibration that a point charge displaces, to the relaxation energies, Huang–Rhys factors, light, barriers and cross-sections. Cross-sections follow Alkauskas, Yan and Van de Walle (Phys. Rev. B 90, 075202), on each method's anharmonic curves. All take HSE06's electron–phonon coupling with the bands within 26 meV of the edge, uncorrected for the cell's charge, and a point charge's Sommerfeld factor at HSE06's harmonic mean mass. That analysis is by our own code. There is no spin–orbit coupling, dispersion term, vibrational entropy or narrowing of the gap by vibrations.", "lab_check": {"result": "This kind missed most of the marks that were set before it was compared with measurements. Only its levels passed. The figures are HSE06's, mostly for Si, Ge and GaN, and no gate oxide or silicon nitride was checked.", "levels": "Passed in HSE06 and DD-r²SCAN, and missed in the other two. 55 of 57 were found, and missed by 0.13 eV on average (10% of the gap), and by up to 0.67. DD-r²SCAN's missed by 0.13, HISS's by 0.18 and r²SCAN's by 0.28. Differences within a host missed by 0.14 eV, which is 90% of their mean size, though those over 0.2 eV had the right sign in 93% of pairs. The only three in oxides (Ga₂O₃ and ZnO) were all about 0.4 eV too shallow (34 to 71% of their depth). HSE06's gaps of GaN and AlN are 8% too narrow, and the other hybrids' 5 to 16% too wide. Oxides' gaps may be further off.", "relaxation_energies": "Missed. 20 were too large by 0.17 eV on average (53% of the measured mean), as an offset and not a factor, and the other hybrids' were larger still. In GaN about 0.07 eV of that comes from how the measured ones are defined. Changes within a host were good to 28%, and those over 0.1 eV had the right sign in 96% of pairs. Ten phonon energies were 37% too low, largely as they leave out the ions beyond the cell.", "light": "Missed. All 16 energies were too low, by 0.45 eV on average (17%; DD-r²SCAN's missed by 12% and HISS's by 11%) and by up to 1.3 in ZnO, though changes over 0.2 eV within a host all had the right sign. Ten widths in GaN were within 11% on average, but their order was unreliable.", "cross_sections": "Missed badly. 30 of 44 got a value. The 16 that release under three times their relaxation energy were off by a median factor of 10, and by up to 10⁵. The other 14 were off by a median factor of about 6,000, and by up to 10¹⁰ or more, nearly all too low, as were all 7 at attractive centres.", "barriers": "Missed. The cross-sections' own had a value for only 11, which missed by 0.02 eV on average, or as much as their size. Of the 16 classical barriers on the curves, 8 were under 0.1 eV, and the rest were 0.12 to 2.3 eV. So a high barrier or a small cross-section here doesn't show that the real capture is slow."}, "known_error": "A random sample, of 69 levels of 25 defects, was repeated in HSE06 in a cell about twice as large, at one k-point. In gaps over 2 eV the levels moved by 0.3% of the gap on average, the relaxation energies by 1.5% of their mean and the barriers by 5% of theirs. In narrower gaps those were 1.3%, 7% and 27%, the last mostly in a few cases. Cross-sections typically moved under twofold, but at worst by over 10⁵ (in Ge). By the later, fuller set of those repeats, about one in nine distances between the minima, and one in seven Huang–Rhys factors, moved by 10% or more. Searching 26 crossings in all coordinates changed their barriers by about 20% of their mean, and lowered 5 by over 0.1 eV. In a small cell, VASP's HSE06 repeated 172 sums of the two relaxation energies to 0.3% of their mean in the wider gaps, and to 0.5% in the narrower. In one more it ended in another electronic state, and was 55% higher. A barrier that rests on an extended curve is rough. Searching 61 defects again, with three times the random moves, found a lower state at 7 of their 183 stable charges (4%).", "definitions": "Q is the mass-weighted distance along the straight line from the higher charge's minimum (x = 0) to the lower's (x = 1). A charge's relaxation energy is its energy at the other's structure above its own minimum. Its phonon energy is from the cell's curvature along Q about that minimum, and its Huang–Rhys factor counts the phonons in its relaxation. A barrier on the curves is the least classical energy at which the two states meet, with the carrier at its band's edge. Tunnelling or a crossing off the line can make a real activation energy far lower, and a repulsive centre's field adds to it. Marcus's is (released − λ)²/4λ, for the mean relaxation energy λ, where the two are within twofold. A capture is inverted if it releases more than the final charge's relaxation energy. Light's energies are vertical ones, between the level and that band's edge. They're given where they lie in the gap and both charges keep the carrier on the defect, and don't show that it glows. A width is at half height, for a Gaussian. It takes one vibration along the line for all those in the cell, and so is narrower than they would give wherever soft and stiff ones both take part. A cross-section is for direct capture by many phonons alone, into one final structure, and is the coefficient over √(3kT/m), with the density-of-states mass. It leaves out capture through excited or hydrogen-like states, other vibrations, Auger capture and light, so a real one can be far larger. The carrier is taken to be in its band, though many oxides trap holes by themselves. A host's atom between the sites, with an empty site beside it, has sometimes just swung aside by about 1 Å, with its bonds whole. A small v is a vacancy.", "notes_with_values_in_HSE06_unless_they_name_another_method": ["Some of these results are doubtful; see the notes after them."], "band_gap_eV": {"HSE06": 8.11, "DD-r²SCAN": 10.15, "HISS": 9.45, "r²SCAN": 7.15}, "level_above_valence_band_eV": {"HSE06": 0.3, "DD-r²SCAN": 1.29, "HISS": 0.71, "r²SCAN": -0.26}, "distance_between_the_minima_u½Å": {"HSE06": 1.72, "DD-r²SCAN": 2.14, "HISS": 1.9, "r²SCAN": 1.19}, "longest_move_of_an_atom_Å": {"HSE06": 0.17, "DD-r²SCAN": 0.2, "HISS": 0.19, "r²SCAN": 0.1}, "part_of_each_relaxation_energy_from_ions_beyond_the_cell_eV": 0.39, "states": [{"charge": 2, "net_spin_μB": 2, "structure_in_HSE06": "One F lies on a 4-fold site of O, with 3 Al at 1.84 to 2.16 Å, 1 Ca at 2.10 Å and 1 O at 2.37 Å. One Ca lies on a 6-fold site of Al, with 1 F at 2.10 Å and 5 O at 2.14 to 2.28 Å. Those two atoms are 2.10 Å apart.", "relaxation_is_a_rough_one_from_an_extended_curve_in": "HSE06, HISS and r²SCAN", "relaxation_energy_eV": {"HSE06": 1.13, "DD-r²SCAN": 1.45, "HISS": 1.5, "r²SCAN": 0.58}, "phonon_energy_meV": {"HSE06": 52, "DD-r²SCAN": 49, "HISS": 53, "r²SCAN": 36}, "Huang_Rhys_factor": {"HSE06": 18.0, "DD-r²SCAN": 25.0, "HISS": 24.0, "r²SCAN": 8.7}}, {"charge": 1, "net_spin_μB": 1, "structure_in_HSE06": "One F lies 0.31 Å from a 4-fold site of O, with 3 Al at 1.84 to 2.17 Å, 1 Ca at 2.10 Å and 1 O at 2.36 Å. One Ca lies on a 6-fold site of Al, with 5 O at 2.07 to 2.30 Å and 1 F at 2.10 Å. Those two atoms are 2.10 Å apart.", "relaxation_energy_eV": {"HSE06": 1.57, "DD-r²SCAN": 1.91, "HISS": 1.94, "r²SCAN": 0.75}, "phonon_energy_meV": {"HSE06": 62, "DD-r²SCAN": 57, "HISS": 62, "r²SCAN": 59}, "Huang_Rhys_factor": {"HSE06": 23.0, "DD-r²SCAN": 31.0, "HISS": 29.0, "r²SCAN": 9.7}}], "electron_capture": {"reaction": "Ca_Al–F_O(+2) + e⁻ → Ca_Al–F_O(+1)", "centre": "attractive", "energy_released_eV": {"HSE06": 7.81, "DD-r²SCAN": 8.86, "HISS": 8.73, "r²SCAN": 7.41}, "barrier_rests_on_an_extended_curve_in": "HSE06, DD-r²SCAN, HISS and r²SCAN", "barrier_on_the_curves_eV": {"HSE06": "over 2.5", "DD-r²SCAN": "over 2.5", "HISS": "over 2.5", "r²SCAN": "over 2.5"}, "Marcus's_barrier_eV": {"HSE06": "over 2.5", "DD-r²SCAN": "over 2.5", "HISS": "over 2.5", "r²SCAN": "over 2.5"}, "emitted_light_eV": {"HSE06": 6.24, "DD-r²SCAN": 6.94, "HISS": 6.79, "r²SCAN": 6.65}, "its_width_at_0_K_eV": {"DD-r²SCAN": 0.81, "HISS": 0.89, "r²SCAN": 0.56}, "doubts_on_the_cross_section": "In HSE06 the capture releases over three times its relaxation energy, where one vibration gives far too little, and other routes usually take over. The coupling was taken at a minimum beyond the stretch over which the curves follow one orbital, so it may be another orbital's. An attractive centre often captures much faster through its hydrogen-like states.", "direct_multiphonon_cross_section_at_300_K_cm²": {"HSE06": "under 1e-24", "DD-r²SCAN": "under 1e-24", "HISS": "under 1e-24", "r²SCAN": "under 1e-24"}, "in_HSE06": {"coupling_eV_per_u½Å": 0.01, "coupling_taken_at": "Ca_Al–F_O(+2)", "Sommerfeld_factor_at_300_K": 20.0}}, "hole_capture": {"reaction": "Ca_Al–F_O(+1) + h⁺ → Ca_Al–F_O(+2)", "centre": "repulsive", "energy_released_eV": {"HSE06": 0.3, "DD-r²SCAN": 1.29, "HISS": 0.71, "r²SCAN": -0.26}, "barrier_rests_on_an_extended_curve_in": "DD-r²SCAN", "barrier_on_the_curves_eV": {"DD-r²SCAN": 0.02}, "Marcus's_barrier_eV": {"HSE06": 0.2, "DD-r²SCAN": 0.02, "HISS": 0.15, "r²SCAN": 0.32}, "absorbed_light_that_frees_the_carrier_eV": {"HSE06": 1.87, "DD-r²SCAN": 3.21, "HISS": 2.66, "r²SCAN": 0.5}, "doubts_on_the_cross_section": "The coupling was taken at a minimum beyond the stretch over which the curves follow one orbital, so it may be another orbital's.", "direct_multiphonon_cross_section_at_300_K_cm²": {"HSE06": 2.7e-21, "DD-r²SCAN": 1.5e-18, "HISS": 4e-20, "r²SCAN": 2.6e-24}, "its_range_among_the_hybrids_in_decades": 2.7, "in_HSE06": {"coupling_eV_per_u½Å": 0.013, "coupling_taken_at": "Ca_Al–F_O(+2)", "Sommerfeld_factor_at_300_K": 0.0013, "coefficient_at_300_K_cm³_per_s": 2.2e-14, "cross_section_cm²": {"150 K": 8.6e-23, "450 K": 2.4e-20}, "its_activation_energy_near_300_K_eV": 0.14}}, "agreement_between_methods": {"the_level_lies": {"in the gap's lower half": "HSE06, DD-r²SCAN and HISS", "outside the gap": "r²SCAN"}, "the_lower_barrier_on_the_curves_is": {"the hole's": "HSE06, DD-r²SCAN, HISS and r²SCAN"}, "the_electron's_capture_is": {"inverted": "HSE06, DD-r²SCAN, HISS and r²SCAN"}, "the_hole's_capture_is": {"not inverted": "HSE06, DD-r²SCAN, HISS and r²SCAN"}, "range_of_λ_among_the_hybrids_as_percent_of_its_mean": 24}, "atoms_in_HSE06": {"orbital_that_takes_the_carrier": "By Löwdin's projections at x = 0.5 and one k-point, which can make like atoms differ, it has 39% on O2 (mostly p) and 35% on O9 (mostly p), and 11% on the half of the atoms that is furthest from the defect.", "bonds_and_near_distances_that_change_most_Å_from_+2_to_+1": ["O2–O9 2.14 → 2.37", "O9–Al7 1.974 → 1.812", "O9–Al5 2.130 → 1.981", "Al5–O7 1.816 → 1.902", "Al6–O10 1.897 → 1.981", "O2–Ca1 2.152 → 2.072", "Al4–O2 1.870 → 1.796"], "columns": "atom | place at x = 0, in Å from the defect's middle | move to x = 1, in Å | moments at x = 0 and 1, in μB | Bader charges likewise", "nearest_atoms": ["F1 | -0.50 -0.87 0.31 | -0.01 -0.02 0.01 | 0.00 0.00 | -0.92 -0.92", "Ca1 | 0.50 0.87 -0.31 | -0.08 0.01 -0.01 | 0.04 0.02 | 1.58 1.56", "Al1 | 0.52 -2.12 1.18 | 0.02 0.01 0.01 | 0.00 0.00 | 2.60 2.59", "Al2 | -2.00 -0.63 1.62 | 0.01 0.00 0.00 | 0.00 0.00 | 2.59 2.59", "O1 | -0.43 2.70 0.30 | 0.00 0.03 0.01 | 0.40 0.39 | -1.34 -1.35", "O2 | 2.54 0.59 0.31 | -0.16 0.06 -0.01 | 0.40 0.00 | -1.34 -1.67", "Al3 | -2.03 -0.59 -1.19 | -0.01 -0.01 -0.01 | 0.00 0.00 | 2.59 2.58", "O3 | 1.20 2.13 -1.99 | -0.02 0.01 -0.01 | 0.00 0.00 | -1.68 -1.68", "O4 | 1.24 -0.52 -1.97 | -0.01 0.00 0.00 | 0.01 0.01 | -1.68 -1.68", "O5 | -1.07 0.76 -1.96 | -0.03 -0.01 -0.03 | 0.01 0.00 | -1.68 -1.69", "O6 | -2.67 -1.83 0.25 | 0.00 0.00 0.00 | 0.00 0.00 | -1.72 -1.72", "O7 | 1.16 -0.70 2.38 | 0.03 -0.02 0.01 | 0.00 0.00 | -1.72 -1.72", "Al4 | 2.96 2.21 1.15 | -0.04 -0.04 -0.04 | 0.01 0.00 | 2.59 2.59", "Al5 | 2.84 -0.63 1.69 | 0.07 0.04 -0.11 | 0.01 0.00 | 2.58 2.59", "O8 | -0.30 4.82 0.16 | -0.01 0.02 0.00 | 0.45 0.46 | -1.32 -1.31", "O9 | 4.33 -0.57 0.17 | 0.04 -0.08 0.07 | 0.45 0.00 | -1.32 -1.72", "Al6 | 5.25 0.84 -0.65 | -0.04 -0.08 0.06 | 0.01 0.00 | 2.59 2.59", "Al7 | 5.24 -2.02 1.16 | -0.01 0.03 -0.06 | 0.02 0.00 | 2.59 2.59", "O10 | 5.95 2.06 -1.93 | 0.00 -0.02 0.01 | 0.00 0.00 | -1.72 -1.72"]}, "curves_in_HSE06": {"columns": "x | Q in u½Å | the cell's energy in eV above its own minimum, of Ca_Al–F_O(+2) | of Ca_Al–F_O(+1). Brackets mark a point that the curve leaves out, as one charge's electrons are changing their state there or before it, and a dash one that wasn't obtained.", "points": ["-1.56 | -2.68 | 2.610 | –", "-1.16 | -1.99 | 1.409 | –", "-0.77 | -1.33 | 0.610 | –", "-0.39 | -0.68 | 0.155 | (1.509)", "0.00 | 0.00 | 0.000 | (1.177)", "0.25 | 0.43 | 0.057 | 0.741", "0.50 | 0.86 | 0.216 | 0.334", "0.75 | 1.29 | 0.431 | 0.085", "1.00 | 1.72 | (0.610) | 0.000", "1.32 | 2.28 | (0.809) | 0.145", "1.66 | 2.85 | (1.262) | 0.608", "1.99 | 3.43 | – | 1.410", "2.33 | 4.01 | – | 2.612"]}, "host_crystal": {"primitive_cell_Å": ["-4.7596 0.0000 0.0000", "2.3798 -4.1219 0.0000", "-2.3798 1.3740 4.3321"], "supercell_matrix": [[-2, -3, -1], [0, 2, -1], [3, 0, -1]], "nearest_image_Å": 12.7, "means_over_directions_in_r²SCAN": {"optical_permittivity": 3.1, "static_permittivity": 10.1, "mean_longitudinal_optical_phonon_meV": 108}, "masses_of_one_band_and_valley_in_HSE06": {"electron": {"density_of_states": 0.38, "harmonic_mean": 0.38}, "hole": {"density_of_states": 2.1, "harmonic_mean": 0.9}}}, "notes_on_the_results": {"notes_with_values_in_HSE06_unless_they_name_another_method": ["In HSE06 and DD-r²SCAN the carrier changes its orbital on the defect between the minima. The curves keep to one orbital, so barriers beyond that change are less sure.", "In r²SCAN the level lies outside the gap, so one of the two charges would give up its carrier to a band."]}, "run_times": ["HSE06 relaxation and search for lower electronic states in our DFT code, 3 runs (190 atoms): 22 to 36 s each on one H100.", "HSE06 in our DFT code: both charges' relaxations, the points of both curves, and the searches for lower electronic states (190 atoms): 172 s on one H100.", "HSE06 relaxation of the perfect supercell, and band edges in the primitive cell, in our DFT code (190 atoms): 22 s on one H200.", "HSE06 electron–phonon couplings with the band edges in our DFT code (190 atoms): 141 s on one H100.", "DD-r²SCAN in our DFT code: both charges' relaxations, the points of both curves, and the searches for lower electronic states (190 atoms): 376 s on one H100.", "DD-r²SCAN relaxation of the perfect supercell, and band edges in the primitive cell, in our DFT code (190 atoms): 15 s on one H100.", "HISS in our DFT code: both charges' relaxations, the points of both curves, and the searches for lower electronic states (190 atoms): 278 s on one H100.", "HISS relaxation of the perfect supercell, and band edges in the primitive cell, in our DFT code (190 atoms): 28 s on one H200.", "r²SCAN in our DFT code: both charges' relaxations, the points of both curves, and the searches for lower electronic states (190 atoms): 1,124 s on 32 vCPUs (AMD EPYC 9755).", "r²SCAN relaxation of the perfect supercell, and band edges in the primitive cell, in our DFT code (190 atoms): 20 s on 32 vCPUs (Intel Xeon)."]}